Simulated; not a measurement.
{"formula": "Sc2CoPd", "space_group": "P4/mmm", "property": "magnetocrystalline anisotropy and orbital moments", "method": {"name": "r²SCAN with spin–orbit coupling, in the projected form, by second variation, summed by tetrahedra", "program": "dft", "known_error": "On 20 ferromagnetic metals in our tests, given their measured structures and orders, it had the measured easy direction for 16 and the anisotropy constant within a factor of two for 10, but another order can reverse its sign. r²SCAN has no unique form for spins that can tilt. On 60 random magnets with small cells, in the DFT code but with smearing, older PAW data and coarser k-meshes, the spin–orbit part in its multicollinear form, which we trust less, differed from the projected form's by a median of 21%, and had the other sign for 6. In the projected form, second variation came within 10% of self-consistent runs for 56 of the 58 of those that had both."}, "notes": ["The anisotropy is for 0 K, and includes the dipolar energy. We haven't tested the orbital moments against measurements.", "The remaining notes are on the crystal's structure and ground state.", "r²SCAN puts the magnetic metals Cr, Fe and Co too low in energy beside many of their compounds, so one that has been made can seem unstable, most of all where that element is among its competing phases.", "r²SCAN can give a metal moments that are too large, or that the real one lacks, and can choose the wrong order."], "caution": "The crystal's structure or ground state is in some doubt; see the notes after the results.", "values": {"anisotropy_constant_MJ_per_m3": 0.12, "anisotropy_energy_meV_per_magnetic_atom": 0.049, "easy_axis": "c", "direction_is_clear_of_the_k_point_error": true, "orbital_moments_μB": {"spins along c": {"Co": 0.053}, "spins along a": {"Co": 0.052}}}, "structure": {"cell": {"a": 4.542, "c": 3.274}, "sites": [["Sc", "2e", 0, 0.5, 0.5], ["Co", "1a", 0, 0, 0], ["Pd", "1c", 0.5, 0.5, 0]], "relaxed_in": "r²SCAN", "starting_structure": "a calculated one from the Alexandria database"}, "ground_state": {"method": "r²SCAN", "program": "dft", "energy_above_hull_meV_per_atom": 31, "magnetic_order": "antiferromagnetic"}, "notes_on_the_results": {"notes": ["In the calculated order, spins are parallel out to 3.27 Å, and opposed in all of the Co–Co pairs at 4.54 Å and in all at 5.60 Å. The real crystal's pattern can be another.", "Spin–orbit coupling is added to the collinear state by second variation. In r²SCAN the spin moments within atomic spheres are Co ±1.51 μB.", "The easy axis is c. Spins at right angles to it, along a, cost 0.049 meV per magnetic atom more, so K = 0.116 MJ/m³, to within about 0.012 from the k-points and how they are summed.", "In meV per magnetic atom, the energy along a less that along c is made of +0.048 from spin–orbit coupling in second variation with smearing, −0.006 from removing the smearing and +0.007 from the dipolar fields between the atoms (without a sample's shape). Half the change in each element's spin–orbit energy is Sc +0.006, Co +0.008, Pd +0.032. That splits what two elements cause together equally between them, and would add up to the first part if second order were exact.", "Orbital moments are means over a site's atoms, projected on orthogonalised (Löwdin) atomic orbitals, in second variation, and positive where parallel to the atom's spin.", "The dipolar part is summed over the spin density of the run without spin–orbit coupling. It leaves out each atom's field on itself, taking an atom to be all the points that lie nearest to it. With touching spheres as the atoms, it would be +0.006 meV per magnetic atom, in place of +0.007.", "In its projected form, r²SCAN sees the spin density only along the direction that is being tested, so a tilt of the spins away from that direction has no exchange field.", "The finest k-mesh has 2,048 points. The directions' energies are summed on it by tetrahedra, which have no smearing but converge more slowly with the k-mesh. The density, the spin and orbital moments and the elements' shares have a Gaussian smearing of 0.1 eV. The PAW data and the cutoff, of 561 eV, are the defaults of the DFT code.", "The remaining notes are on the crystal's structure and ground state.", "The crystal lies 31 meV per atom above another structure of this formula, one from Alexandria in space group P4/mmm too but with its atoms arranged differently."]}, "run_times": {"this_property": ["r²SCAN single point (8 atoms, 256 k-points, spin-polarised): 19 s on 4 vCPUs (Intel Xeon).", "NumPy and SciPy, dipolar sum over the spin density: 4 s on 4 vCPUs (Intel Xeon).", "r²SCAN single point with force-theorem magnetic anisotropy, continued from the converged state (8 atoms, 256 k-points, 2,048-point k-mesh for the non-self-consistent bands, spin-polarised): 1.9 min on 4 vCPUs (Intel Xeon).", "Together these used 9.2 vCPU-minutes."]}}